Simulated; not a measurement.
{"guest": "N", "face": "RuAl(100)", "about": "N in place of Ru, from the face inwards. That bears on whether it gathers at the face of a growing film of RuAl, or is buried in it. The face was cut from the crystal with a = 2.99 Å, with Al outermost.", "method": "Plane-wave PAW DFT in VASP 6.6.1, with its usual datasets at 450 eV. rev-vdW-DF2 made the structures, from the proposals of the learned potential PET-MAD. RPBE, BEEF-vdW and r²SCAN+rVV10 are single points on those, with all lengths scaled to each one's own lattice. The face is an ideal one, in a small cell with no other defect, and energies are electronic unless they say otherwise. The slab is Al40Ru32, 11.8 Å thick with its lowest 24 atoms held, in a cell of 0.72 nm² by 25.5 Å. Its k-mesh is 3×3 for structures and 4×4 shifted for energies, which are extrapolated from a Gaussian smearing of 0.2 eV, and have a dipole correction. The slab's runs have no spin, and each state was tested for a magnet from one start in rev-vdW-DF2. Against rev-vdW-DF2's, lengths are +1.0% in RPBE, +0.6% in BEEF-vdW, -0.4% in r²SCAN+rVV10. The guest is counted from NH3 less 3/2 H2, in the gas, and the atom that it replaces from solid Ru, which needn't be in equilibrium with this compound.", "search": "One Ru atom was replaced in each of 2 of its planes. At each site, PET-MAD relaxed 32 starts up to 1.5 Å off the site, and DFT the lowest one or two that stayed within 2.4 Å of it and left the other atoms on theirs. Any structure in which whole planes of the film had slid was set aside, even if lower, since these values are for the unfaulted film. The guest may be lower between the atoms, on top of the face, or where a neighbour has filled the site, none of which is sought here, and nor is any barrier.", "known_errors": ["Our check against measurements, mostly quoted ones, had only lone atoms in pure metals, with no halogen and only two on a lattice site. It added the interstitials' zero-point energies. For the deepest H's energy against the enthalpy of solution in the bulk, in 14 cases (H), rev-vdW-DF2 was off by a mean 0.11 eV (24% of their mean size), and by 21% in the changes between them, which met our mark. The first figure is 42% in RPBE, 52% in BEEF-vdW and 23% in r²SCAN+rVV10. For the face's state against the deepest, beside the enthalpy of segregation, in 15 cases (C, S, Si and H), rev-vdW-DF2 was off by a mean 0.29 eV (23% of their mean size), and by 56% in the changes between them, which missed our mark. The first figure is 25% in RPBE, 25% in BEEF-vdW and 30% in r²SCAN+rVV10. Those on a lattice site were off by 0.70 eV (50%) and 0.75 eV (79%), against measurements that we had marked beforehand as weak.", "In random samples, the differences between a case's states and tops moved by a mean 0.01 eV (1% of their mean size) and at most 0.10 eV, in 174 cases, with two more k-points each way in rev-vdW-DF2. Lone atoms' formation energies then moved by a mean 0.01 eV (1% of their mean size) and at most 0.14 eV, in 171 cases. The Bader charges' grid wasn't tested.", "Our DFT code, a second code with its own datasets, differed on the energies between states and tops by a mean 0.02 eV (1% of their mean size) and at most 0.14 eV, in 122 cases, and in r²SCAN+rVV10 by a mean 0.02 eV (1% of their mean size) and at most 0.15 eV, in 122 cases. It didn't repeat the formation energies.", "On lattice sites, a larger slab moved those differences in rev-vdW-DF2 by a mean 0.11 eV (13% of their mean size) and at most 0.53 eV, in 18 cases, and the formation energies by a mean 0.09 eV (5% of their mean size) and at most 0.59 eV, in 20 cases.", "Between the atoms, a larger slab moved those differences in rev-vdW-DF2 by a mean 0.08 eV (4% of their mean size) and at most 0.37 eV, in 9 cases, and the formation energies by a mean 0.05 eV (4% of their mean size) and at most 0.20 eV, in 9 cases.", "With three times the starts, on the same potential, 1 of 119 states and 1 of 15 tops were new or over 0.05 eV lower."], "sites": [{"site_under_the_outermost_atoms_Å": 1.3, "the_guest_lies": "beside or over the vacancy, rather than in it", "formation_energy_eV": {"rev-vdW-DF2": 0.97, "RPBE": 1.47, "BEEF-vdW": 1.26, "r²SCAN+rVV10": 1.31, "range": "0.50 eV, 40% of their mean size", "signs": "agree"}, "energy_over_that_at_4.3_Å_eV": {"rev-vdW-DF2": -1.82, "RPBE": -1.83, "BEEF-vdW": -1.96, "r²SCAN+rVV10": -1.84, "range": "0.14 eV, 8% of their mean size", "signs": "agree"}, "in_rev-vdW-DF2": {"move_off_the_site_Å": 1.85, "height_over_the_clean_face's_outermost_atoms_Å": 0.6, "nearest_neighbours_Å": {"Al": [1.97, 1.97, 1.97, 1.97]}, "bader_charge_e": -2.34, "largest_move_of_a_film_atom_Å": 0.28, "it_and_its_neighbours_Å": "N 0.00 0.00 0.60; Al 1.85 0.00 -0.09; Al 0.00 -1.85 -0.09; Al 0.00 1.85 -0.09; Al -1.85 0.00 -0.09"}}, {"site_under_the_outermost_atoms_Å": 4.3, "the_guest_lies": "beside or over the vacancy, rather than in it", "formation_energy_eV": {"rev-vdW-DF2": 2.79, "RPBE": 3.3, "BEEF-vdW": 3.22, "r²SCAN+rVV10": 3.15, "range": "0.51 eV, 16% of their mean size", "signs": "agree"}, "in_rev-vdW-DF2": {"move_off_the_site_Å": 2.17, "height_over_the_clean_face's_outermost_atoms_Å": -2.74, "nearest_neighbours_Å": {"Al": [1.81, 1.81], "Ru": [2.1, 2.11, 2.14]}, "bader_charge_e": -1.65, "largest_move_of_a_film_atom_Å": 0.32, "it_and_its_neighbours_Å": "N 0.00 0.00 -2.74; Al -1.25 -1.30 -2.85; Al 1.30 1.25 -2.85; Ru -1.04 1.04 -1.24; Ru -1.05 1.05 -4.24; Ru 1.04 -1.04 -1.18"}}], "run_times": ["rev-vdW-DF2 single points on a crystal at several volumes in VASP, 2 runs (2 atoms): 370 to 379 s each on 16 vCPUs (AMD EPYC).", "RPBE single points on a crystal at several volumes in VASP, 2 runs (2 atoms): 29 to 45 s each on 16 vCPUs (AMD EPYC).", "BEEF-vdW single points on a crystal at several volumes in VASP, 2 runs (2 atoms): 378 to 384 s each on 16 vCPUs (AMD EPYC).", "r²SCAN+rVV10 single points on a crystal at several volumes in VASP, 2 runs (2 atoms): 96 to 132 s each on 16 vCPUs (AMD EPYC).", "a search with the learned potential PET-MAD, 3 runs (72 atoms): 42 to 73 s each on 16 vCPUs (AMD EPYC).", "rev-vdW-DF2 relaxation of a slab in VASP, with the learned potential PET-MAD choosing the steps, 4 runs (72 atoms): 865 to 1,344 s each on 16 vCPUs (AMD EPYC, Intel Xeon).", "rev-vdW-DF2 single point on a slab in VASP, with Bader's charges by critic2, 3 runs (72 atoms): 577 to 833 s each on 16 vCPUs (AMD EPYC).", "RPBE, BEEF-vdW and r²SCAN+rVV10 single points on a slab in VASP, 3 runs (72 atoms): 2,538 to 2,734 s each on 16 vCPUs (AMD EPYC, Intel Xeon).", "rev-vdW-DF2 test for spin in VASP, 3 runs (72 atoms): 1,542 to 2,286 s each on 16 vCPUs (AMD EPYC).", "rev-vdW-DF2 relaxation of a molecule, and its single points in four functionals, in VASP, 2 runs (2 to 4 atoms): 132 to 197 s each on 16 vCPUs (AMD EPYC, Intel Xeon)."]}